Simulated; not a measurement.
{"formula": "Sr2Pd3AlSi4", "space_group": "P-4m2", "property": "relaxed structure and formation energy", "method": {"name": "r²SCAN", "program": "dft", "known_error": "On alloys and other crystals with few anions or none in our tests, it missed measured formation enthalpies by 0.05 eV per atom and volumes by 1.5% on average. Its competing phases and elements may have used any of our builds. Put on one zero, their energies agreed within 0.13 meV per atom in nine of ten, but about one magnetic run in fifty ended in another state."}, "notes": ["A learned potential took the relaxation's first steps, and DFT finished it. No distortion of lower symmetry was looked for, except any that an order of spins or orbitals brings, so the crystal may be unstable against one.", "The hull is built from a list of measured and predicted phases of these elements, in the same method. Most of those were relaxed by a learned potential and then loosely by DFT, which in a few left the potential's cell as it was.", "In our tests the cohesive energies of 22 transition metals missed by 0.4 eV per atom on average, and a compound carries its elements' errors in proportion.", "The states at the Fermi level are averaged over about 0.1 eV.", "A label such as Pd1 counts that element's sites, in the structure's order.", "The formation energy is relative to fcc Sr (ferromagnetic in r²SCAN, unlike the real metal; the moments lower that metal by about 8 meV per Sr atom), fcc Pd (ferromagnetic in r²SCAN, unlike the real metal; the moments lower that metal by about 10 meV per Pd atom), fcc Al and diamond Si.", "Our list of phases has no other structure of this formula, so none was compared."], "structure": {"cell": {"a": 4.217, "c": 10.494}, "sites": [["Sr", "2g", 0, 0.5, 0.2549], ["Pd", "1a", 0, 0, 0], ["Pd", "2g", 0, 0.5, 0.6204], ["Al", "1b", 0.5, 0.5, 0], ["Si", "1c", 0.5, 0.5, 0.5], ["Si", "1d", 0, 0, 0.5], ["Si", "2g", 0, 0.5, 0.8612]], "relaxed_in": "r²SCAN", "before_relaxation": {"source": "a calculated one from the Alexandria database", "space_group": "P-4m2", "cell": {"a": 4.244, "c": 10.521}, "sites": [["Sr", "2g", 0, 0.5, 0.2545], ["Pd", "1a", 0, 0, 0], ["Pd", "2g", 0, 0.5, 0.6211], ["Al", "1b", 0.5, 0.5, 0], ["Si", "1c", 0.5, 0.5, 0.5], ["Si", "1d", 0, 0, 0.5], ["Si", "2g", 0, 0.5, 0.8612]]}}, "values": {"formation_energy_eV_per_atom": -0.672, "energy_above_hull_meV_per_atom": 51, "cohesive_energy_eV_per_atom": 4.49, "band_gap_eV": 0.0, "states_at_fermi_level_per_eV_per_atom": 0.34, "unenhanced_sommerfeld_coefficient_mJ_per_K2_per_mol_of_atoms": 0.81, "density_g_per_cm3": 5.64, "volume_Å3_per_atom": 18.66, "magnetic_order": "none", "dimensions_of_bonding": 3, "is_polar": false, "nearest_neighbours_Å": {"Pd–Si": 2.46, "Al–Si": 2.56, "Sr–Si": 3.22}, "neighbours": {"Sr": "8 Si (4 at 3.22 and 4 at 3.33 Å), 6 Pd (4 at 3.26 and 2 at 3.41 Å) and 2 Al at 3.41 Å", "Pd1": "4 Si at 2.56 Å, 4 Al at 2.98 Å and 4 Sr at 3.41 Å", "Pd2": "5 Si (4 at 2.46 and 1 at 2.53 Å) and 4 Sr at 3.26 Å", "Al": "4 Si at 2.56 Å, 4 Pd at 2.98 Å and 4 Sr at 3.41 Å", "Si1 and Si2": "4 Pd at 2.46 Å, 4 Si at 2.98 Å and 4 Sr at 3.33 Å", "Si3": "3 Pd (1 at 2.53 and 2 at 2.56 Å), 2 Al at 2.56 Å and 4 Sr at 3.22 Å"}, "shortest_distances_of_other_pairs_Å": {"Pd–Pd": 3.91}, "lowest_mixture_of_other_formulas": [{"formula": "Sr2Pd3Si5", "space_group": "Ibam", "share_of_atoms": 0.5, "formation_energy_eV_per_atom": -0.656, "structure_is_from": "Alexandria"}, {"formula": "Sr2PdSi3", "space_group": "Fmmm", "share_of_atoms": 0.3, "formation_energy_eV_per_atom": -0.701, "structure_is_from": "Alexandria"}, {"formula": "PdAl", "space_group": "P2_13", "share_of_atoms": 0.2, "formation_energy_eV_per_atom": -0.926, "structure_is_from": "the Materials Project"}], "energy_above_that_mixture_meV_per_atom": 51}, "notes_on_the_results": {"notes": ["No lower state came from starting with parallel spins."]}, "run_times": {"relaxation_and_ground_state": ["The learned potential PET-MAD, first guess at the structure, which DFT may not use (10 atoms): 9 s on 4 vCPUs (Intel Xeon).", "r²SCAN single point, 5 runs (10 atoms): from 10 s (196 k-points, light settings) to 20 s (486 k-points) on 4 vCPUs (AMD EPYC), summing to 79 s.", "r²SCAN relaxation (10 atoms, 196 k-points, 5 steps): 23 s on 4 vCPUs (AMD EPYC).", "r²SCAN single point with band energies (10 atoms, 256 k-points, bands at 126 k-points): 8 s on 16 vCPUs (AMD EPYC).", "Together these used 9.5 vCPU-minutes."]}}